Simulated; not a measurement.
{"material": "amorphous As₇Ge₇Te₆₃S₂₃", "nominal_atomic_percent": {"As": 7.0, "Ge": 7.0, "S": 23.0, "Te": 63.0}, "how_its_cells_were_made": "A learned potential (a NEP) cooled 6 melts of about 100 atoms (starting temperature 1200 K) at 0.7 K/ps, under 0.3 GPa, and another, PET-MAD, annealed them. VASP, in r²SCAN+rVV10 without spin, then relaxed each glass's atoms and volume at 0 K. The melts were cooled under a load, which was chosen to bring six trial glasses near their measured densities. So fast a quench leaves more disorder than a real glass has, and the composition may really crystallise or unmix.", "caution": "Some of these results are doubtful; see the notes after them.", "cell": "Number 2 of 6. One cell's values scatter about the glass's.", "atoms_in_the_cell": {"As": 8, "Ge": 7, "S": 23, "Te": 64}, "structure": {"method": "A learned potential's quench, last relaxed in r²SCAN+rVV10 by our DFT code.", "cubic_cell_side_angstrom": 14.981, "positions_angstrom": {"As": [[1.83, 9.26, 10.49], [6.48, 4.3, 13.03], [12.58, 12.98, 13.62], [6.65, 8.69, 11.87], [4.48, 10.89, 10.42], [0.75, 8.06, 8.53], [10.5, 10.83, 14.83], [4.78, 5.11, 10.14]], "Ge": [[0.5, 0.28, 8.53], [1.1, 5.97, 11.01], [9.08, 5.7, 11.54], [1.01, 2.47, 11.53], [13.03, 0.96, 10.88], [11.22, 3.7, 11.43], [10.97, 1.1, 13.69]], "S": [[1.45, 13.1, 11.25], [4.81, 5.7, 12.37], [8.14, 5.77, 13.57], [11.32, 5.91, 11.48], [9.05, 3.53, 10.87], [11.86, 3.13, 13.48], [6.68, 10.64, 10.61], [0.19, 4.43, 12.32], [12.58, 2.9, 9.87], [10.41, 12.39, 13.2], [8.92, 1.37, 14.41], [1.83, 7.73, 12.16], [12.64, 11.46, 0.34], [2.58, 5.35, 9.49], [7.99, 9.35, 13.51], [14.43, 6.62, 9.64], [14.59, 1.04, 12.48], [3.95, 8.84, 9.62], [12.27, 14.85, 0.05], [13.56, 14.41, 9.38], [1.05, 2.34, 9.28], [11.1, 0.11, 11.65], [4.4, 4.03, 7.22]], "Te": [[11.82, 1.55, 4.15], [12.95, 7.18, 5.99], [0.6, 10.52, 4.08], [3.3, 5.14, 0.57], [7.16, 0.09, 12.64], [3.35, 10.55, 3.34], [14.03, 13.16, 6.01], [12.29, 13.45, 3.6], [3.37, 7.69, 1.95], [13.48, 8.02, 13.28], [4.09, 10.86, 13.33], [14.88, 0.85, 6.02], [14.47, 7.91, 1.12], [10.7, 6.19, 7.6], [9.73, 13.63, 2.02], [5.82, 1.04, 3.97], [5.28, 14.01, 10.74], [10.79, 13.18, 6.16], [10.64, 1.16, 6.65], [6.51, 3.68, 4.17], [3.08, 0.92, 4.82], [9.91, 4.04, 6.16], [6.55, 0.83, 7.37], [8.23, 13.36, 4.29], [0.37, 7.78, 4.01], [3.38, 2.22, 12.61], [7.07, 12.09, 14.54], [11.82, 5.34, 1.31], [1.93, 14.09, 2.38], [5.74, 14.54, 0.0], [3.76, 6.11, 6.06], [8.08, 7.46, 9.97], [5.61, 8.33, 0.37], [8.93, 12.62, 8.48], [2.15, 4.37, 3.57], [9.21, 7.39, 3.66], [6.15, 6.92, 4.92], [6.92, 3.89, 7.06], [0.13, 3.07, 2.07], [1.79, 1.34, 0.78], [9.49, 9.73, 7.45], [3.29, 13.72, 12.68], [8.47, 0.43, 9.35], [10.69, 8.61, 13.32], [13.99, 10.0, 7.97], [2.26, 13.32, 8.79], [0.77, 13.02, 14.89], [9.89, 1.59, 2.11], [6.65, 10.47, 1.81], [1.55, 10.4, 14.61], [4.8, 2.44, 10.26], [12.25, 10.48, 3.84], [9.5, 10.09, 4.7], [12.16, 9.87, 10.03], [14.07, 10.4, 11.99], [9.48, 4.63, 2.53], [5.73, 3.89, 0.63], [3.43, 13.35, 5.93], [6.22, 12.84, 7.18], [0.71, 4.07, 6.02], [13.34, 4.76, 4.76], [11.67, 8.01, 2.05], [6.4, 9.47, 6.33], [3.65, 9.84, 6.02]]}}, "density": {"method": "The volume that VASP's r²SCAN+rVV10 gave after the learned potential's quench.", "known_error": "It was about 4% under the measured density in 32 chalcogenide glasses and films.", "g_per_cm3": 4.94}, "thermal_conductivity": {"method": "Calculated by the harmonic theory of Allen and Feldman, in r²SCAN+rVV10 without spin, by our plane-wave PAW DFT code. That relaxed the cell's atoms again at its volume, to 0.003 eV/Å, and found its force constants by perturbation theory, at 300 eV and Γ. They were interpolated to 4×4×4 wavevectors. The long-ranged forces of the Born charges are left out in this cell, where the filled and empty levels at that k-point, which may be a defect's, lie within 0.5 eV, and the levels there are smeared by 0.05 eV. A mode's diffusivity sums its couplings to the others by the heat flux, and we gave that sum's delta function a Gaussian's standard deviation of 0.33 meV, which is four spacings of the lower half of the modes. The modes have Bose–Einstein statistics, and the structure is frozen at every temperature. Anharmonicity, the long free paths of sound waves, any electrons' heat and a film's interfaces are left out.", "known_error": "It usually reads low, and it failed its check on changes. For about 35 chalcogenide glasses and films at room temperature, it gave a median of about 0.75 of the measured value, and 0.6 to 1.15 for eight in ten. Most bulk selenides read about 0.7, as did Ge₂Sb₂Te₅, the best-measured film, while one laboratory's films and two Te-rich glasses mostly read high. It followed the changes among bulk Ge–Ga–Se glasses, but among like tellurides it did worse than assuming none. Other temperatures are unchecked, and many such glasses soften or crystallise below 600 K.", "cautions": ["Some of these results are doubtful; see the notes after them."], "at_300_k_w_per_m_k": 0.149, "along_x_y_and_z_at_300_k_w_per_m_k": [0.159, 0.184, 0.104], "by_temperature_w_per_m_k": {"100 K": 0.139, "150 K": 0.145, "200 K": 0.147, "250 K": 0.148, "300 K": 0.149, "400 K": 0.15, "500 K": 0.15, "600 K": 0.15}, "notes_on_the_results": {"cautions": ["In this cell, some interpolated modes away from Γ are imaginary, and are left out.", "In this cell, halving or doubling the Gaussian changes the value at 300 K by 11%.", "In this cell, halving or doubling the Gaussian changes the value at 100 K by 13%."]}}, "notes_on_the_results": {"caution": ["Some or all of this glass's cells have partly unmixed, into domains about as wide as a cell. So the values can depend on the cell's size, and needn't be a uniform glass's. "]}, "run_times": ["r²SCAN+rVV10 relaxation, perturbation theory and Allen–Feldman sums in our DFT code (102 atoms): 2,720 s on 16 vCPUs (AMD EPYC)."]}